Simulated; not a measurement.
{"formula": "LiGeSe2", "space_group": "P-1", "property": "refractive index and optical absorption", "method": {"name": "r²SCAN by independent particles, moved to HSE06's gap, without excitons, local fields, phonons or spin–orbit coupling", "program": "dft", "known_error": "In our tests on 54 crystals with direct gaps over 1.2 eV, it missed the refractive index measured below the gap by 3% on average, while Abbe numbers were about a quarter too high, and absorption near the edge was often only half the measured."}, "notes": ["The onsets share the error of HSE06's gap. In our tests on 150 semiconductors to which it gave 1 to 4 eV, HSE06 missed the measured gap by 0.3 eV on average, and was up to about 1 eV too narrow in ionic ones.", "Coordinates of k are in the reciprocal axes of the conventional cell.", "The remaining notes are on the crystal's structure and ground state.", "The gap in r²SCAN is typically 20 to 30% too narrow, by our tests."], "values": {"refractive_index_at_long_wavelengths": 2.5, "electronic_permittivity": 6.24, "refractive_index_at_589_nm": 2.75, "refractive_index_at_589_nm_by_polarisation": {"at 50° from c": 2.68, "at 42° from b": 2.75, "at 26° from a": 2.81}, "birefringence_at_long_wavelengths": 0.16, "birefringence_at_589_nm": 0.125, "abbe_number": null, "onset_of_direct_absorption_at_1_per_μm_eV": 2.38, "onset_above_band_gap_eV": 0.32, "onset_of_direct_absorption_at_10_per_μm_eV": 2.87, "direct_absorption_at_589_nm_per_μm": 0, "efficiency_of_an_ideal_solar_cell_0.5_μm_thick_by_direct_absorption_percent": 15.0}, "structure": {"cell": {"a": 6.873, "b": 8.739, "c": 10.722, "alpha": 74.21, "beta": 76.09, "gamma": 68.93}, "sites": [["Li", "1a", 0, 0, 0], ["Li", "1f", 0.5, 0, 0.5], ["Li", "2i", 0.0093, 0.3525, 0.6913], ["Li", "2i", 0.4697, 0.3136, 0.176], ["Ge", "2i", 0.0405, 0.0275, 0.2948], ["Ge", "2i", 0.0521, 0.742, 0.5962], ["Ge", "2i", 0.0674, 0.616, 0.947], ["Se", "2i", 0.231, 0.3289, 0.4197], ["Se", "2i", 0.2391, 0.1417, 0.0957], ["Se", "2i", 0.2438, 0.0181, 0.7482], ["Se", "2i", 0.2605, 0.6643, 0.0712], ["Se", "2i", 0.2735, 0.5305, 0.7441], ["Se", "2i", 0.2945, 0.7849, 0.3965]], "relaxed_in": "r²SCAN", "starting_structure": "a measured one from the Crystallography Open Database"}, "ground_state": {"method": "r²SCAN", "program": "dft", "energy_above_hull_meV_per_atom": 0, "magnetic_order": "none"}, "notes_on_the_results": {"notes": ["Every transition is moved up by 0.51 eV, which makes the least direct gap 2.12 eV, as in HSE06. The band gap in HSE06 is 2.06 eV, and without phonons nothing is absorbed between the two.", "The transition across r²SCAN's least direct gap, at the zone-boundary point k = (0, 0.5, 0.5), is weak: its Kane energy 2|p|²/m is 0.43 eV, as a mean over polarisations. The first transition at that point whose mean Kane energy is 1 eV or more lies 1.95 eV higher.", "Some polarisation reaches 1 per μm at 2.15 eV, and at 2.48 eV all of them do, a spread of 0.32 eV. The first polarisation lies at 16° from b and the last at 22° from a, 68° apart.", "Up to 9 eV, the mean ε₂, smoothed by 0.1 eV, has a peak of 9.8 at 6.4 eV.", "The mean index rises by 0.2731 from 656 to 486 nm, for an Abbe number of 6.4, which doesn't count, since the crystal absorbs at or near those wavelengths.", "Sunlight (AM1.5G) offers 13.2 mA/cm² above the band gap of 2.06 eV, of which a film 500 nm thick on a mirror, with no reflection at its front, absorbs 9.3 by direct transitions. With only the radiative loss of a perfect absorber with that gap, a film's efficiency would be 15.0%."]}, "run_times": {"this_property": ["HSE06 single point with band energies (24 atoms, 18 k-points, bands at 8 k-points): 36 s on 32 vCPUs (AMD EPYC).", "r²SCAN single point with independent-particle optics (24 atoms, 40 k-points, 252 bands, k·p interpolation between the k-points): 62 s on 16 vCPUs (AMD EPYC).", "r²SCAN single point with independent-particle optics (24 atoms, 40 k-points, 1 k-point for the optics, 41 empty bands): 24 s on 16 vCPUs (AMD EPYC).", "Together these used 42 vCPU-minutes."]}}